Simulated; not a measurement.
{"formula": "Sr3Ga3TaSi2O14", "space_group": "P321", "property": "relaxed structure and ground state", "method": {"name": "r²SCAN0", "program": "dft", "in_general": "The crystal is relaxed with density functional theory in a plane-wave PAW code, using r²SCAN0, a hybrid of r²SCAN with a quarter of exact exchange, with spin. DFT starts from a learned potential's guess (PET-MAD or PET-OMat) where that lies near the starting structure, and from the starting structure too where the guess goes far. A few collinear magnetic orders are tried wherever a moment survives, and the relaxation keeps the starting symmetry unless such an order lowers it. All this is at 0 K, for perfectly ordered crystals, without zero-point energy, spin–orbit coupling, a Hubbard U or long-range dispersion forces. Here r²SCAN relaxes each crystal first and searches its magnetic orders. r²SCAN0 then relaxes it again on a coarser k-mesh, and its energy is corrected to the usual mesh by the change that r²SCAN shows between the two. In HSE06, where we tested it, that leaves an error of about 2 meV per atom in an insulator, and up to 20 in a metal. Where both functionals give a crystal no moments and a gap of over 0.15 eV, and r²SCAN shows that the coarser mesh displaces its structure, that is corrected in the same way."}, "structure": {"cell": {"a": 8.267, "c": 5.054}, "sites": [["Sr", "3e", 0.4281, 0, 0], ["Ga", "3f", 0.7455, 0, 0.5], ["Ta", "1a", 0, 0, 0], ["Si", "2d", "1/3", "2/3", 0.5359], ["O", "2d", "1/3", "2/3", 0.2219], ["O", "6g", 0.095, 0.2211, 0.2315], ["O", "6g", 0.1669, 0.6925, 0.6676]], "relaxed_in": "r²SCAN0", "starting_structure": "a measured one from the Crystallography Open Database", "before_relaxation": {"space_group": "P321", "cell": {"a": 8.293, "c": 5.078}, "sites": [["Sr", "3e", 0.4292, 0, 0], ["Ga", "3f", 0.7464, 0, 0.5], ["Ta", "1a", 0, 0, 0], ["Si", "2d", "1/3", "2/3", 0.5341], ["O", "2d", "1/3", "2/3", 0.219], ["O", "6g", 0.0945, 0.2208, 0.2307], ["O", "6g", 0.1675, 0.6933, 0.669]]}}, "values": {"volume_Å3_per_atom": 13.01, "density_g_per_cm3": 5.18, "formation_energy_eV_per_atom": -2.977, "band_gap_eV": 7.1, "least_direct_gap_eV": 7.18, "magnetic_order": "none"}, "measured": ["Measured at an unlisted temperature: a = 8.293 Å and c = 5.078 Å (Takeda et al., Materials Research Bulletin 35, 245, 2000; COD 1526739). The relaxed volume is 1.1% smaller. In the measured cell, the relaxed fractional coordinates put every atom within 0.02 Å of its measured place."], "notes_on_the_results": {"notes": ["Relaxed Sr₃Ga₃TaSi₂O₁₄: space group P321, 23 atoms in the primitive cell, 13.01 Å³ per atom, 5.18 g/cm³", "Neighbours: Sr has 8 O at 2.50 to 2.91 Å. Ga has 4 O (2 at 1.81 and 2 at 1.85 Å) [GaO₄ tetrahedron, angles 104 to 128°]. Ta has 6 O at 1.97 Å [TaO₆ octahedron, angles 87 to 97°]. Si has 4 O (1 at 1.59 and 3 at 1.64 Å) [SiO₄ tetrahedron, angles 105 to 114°]. O1 has 1 Si at 1.59 Å and 3 Sr at 2.70 Å. O2 has 1 Ga at 1.81 Å, 1 Ta at 1.97 Å (Ga–O–Ta 120°) and 1 Sr at 2.50 Å. O3 has 1 Si at 1.64 Å, 1 Ga at 1.85 Å (Si–O–Ga 128°) and 2 Sr at 2.55 and 2.91 Å. The shortest Ga–Si distance is 3.14 Å, Ga–Ta 3.29 Å, Sr–Si 3.40 Å, Sr–Ta 3.54 Å, Sr–Ga 3.64 Å and Ga–Ga 3.64 Å.", "Formation energy: −2.977 eV per atom, from fcc Sr (space group Fm-3m, ferromagnetic in the lowest state that our search found in r²SCAN0, unlike the real metal), α-Ga (space group Cmce), bcc Ta (space group Im-3m), Si (space group Fd-3m) and O₂ molecules.", "Magnetism: no moments.", "r²SCAN had relaxed the crystal to 13.19 Å³ per atom.", "Band gap (r²SCAN0): 7.10 eV, indirect, from a point near k = (0, 0, 0.33) to Γ. The least direct gap is 7.18 eV, at Γ. On this structure r²SCAN's gap is 4.82 eV, and its least direct gap is 4.90 eV. Here k is in the reciprocal axes of the conventional cell."]}, "run_times": {"this_calculation": ["r²SCAN single point, 4 runs (23 atoms): from 7 s (9 k-points) to 42 s (180 k-points) on 4 vCPUs, summing to 1.9 min.", "r²SCAN relaxation (23 atoms, 36 k-points, 5 steps): 29 s on 4 vCPUs (Intel Xeon 6975P-C).", "r²SCAN0 relaxation (23 atoms, 9 k-points, 6 steps): 35 s on 16 vCPUs (Intel Xeon).", "r²SCAN single point with band energies, 2 runs (23 atoms, 36 k-points): 11 s (bands at 57 k-points) and 18 s (bands at 33 k-points) on 16 vCPUs (AMD EPYC).", "r²SCAN0 single point with band energies (23 atoms, 36 k-points, bands at 5 k-points): 51 s on 16 vCPUs (AMD EPYC).", "Together these used 40 vCPU-minutes."]}}